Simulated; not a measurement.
{"material": "amorphous Ta₇₁Ti₂₃Ba₆ oxide", "family": "optical oxide films and glasses", "design": {"base": "Ta", "second": "Ti", "second_percent": 23, "third": "Ba", "third_percent": 6, "fourth": null, "fourth_percent": 0}, "nominal_atomic_percent": {"Ba": 1.82, "O": 69.65, "Ta": 21.55, "Ti": 6.98}, "method": "One cell of this glass, which learned potentials quenched from the melt and DFT then relaxed. One cell's values scatter about the glass's. Springs kept the hot anions from pairing. So fast a quench leaves more disorder than a real glass has, and the composition may really crystallise or unmix. VASP then calculated the cells in r²SCAN+rVV10 at one k-point, without spin. A cell counts as relaxed if no force is over 0.15 eV/Å. A learned potential proposes how the ions follow a strain or a field, and directions in which it slides are pinned. That can leave one cell's modulus a fifth too high. The moduli are Voigt's averages, an upper bound. Neighbours are counted within 1.32 times the cation's usual distance to its three nearest anions, and their means are over the cations. The mean bond length averages each kind of bond's median. The formation energy is from the elements' crystals and molecules, whose runs had their own cutoff and k-meshes, with no correction. The electrons' responses are plain r²SCAN's. The spectrum is of independent electrons on a finer mesh, with the empty bands raised by HSE06's shift. Tauc's line is fitted where α is 30,000 to 200,000 per cm, and no gap is given where it ends well below the cells' lowest transitions. The index is at 633 nm, from ε∞ in a finite field, with that spectrum's dispersion.", "check_against_measurements": {"summary": "Against measurements on dense films and bulk glasses of oxides and oxynitrides, this method's mean error, and its root-mean-square error in a change, were: density 1% low and 5% (45 cases); Young's modulus 18% low and 21% (29 cases); index 1% high and 3% (34 cases); dielectric constant κ 3% low and 37% (76 cases); Tauc gap 13% low and 23% (31 cases, and 1 with no value). Over amorphous materials of all sorts, they were 1% high and 2% for 50 bond lengths, and 1% high and 13% for 53 coordination numbers. No formation energy or thermal conductivity was compared.", "properties": {"density": {"bar": "met", "least_change_taken_as_resolved": "12%"}, "Young's modulus": {"bar": "missed, with an error in a change of 21% (23% among films), against a bar of 11% and 64% for predicting no change", "least_change_taken_as_resolved": "26%"}, "refractive index": {"bar": "missed, with an error in a change of 4.1% among films, against a bar of 3.5% and 19% for predicting no change", "least_change_taken_as_resolved": "7%"}, "dielectric constant κ": {"bar": "missed, with an error in a change of 37% (45% among films), against a bar of 15% and 90% for predicting no change", "least_change_taken_as_resolved": "57%"}, "Tauc gap": {"bar": "missed, with an error in a change of 23%, against a bar of 9% and 39% for predicting no change", "least_change_taken_as_resolved": "26%"}, "mean bond length": {"bar": "missed, with an error in a change of 2.7% among films, against a bar of 2% and 22% for predicting no change", "least_change_taken_as_resolved": "4%"}, "mean coordination number": {"bar": "missed, with an error in a change of 13% (15% among films), against a bar of 10% and 69% for predicting no change", "least_change_taken_as_resolved": "17%"}}}, "atoms_in_the_cell": {"Ba": 2, "O": 71, "Ta": 22, "Ti": 7}, "density_g_per_cm3": 6.448, "youngs_modulus_gpa": 85.133, "mean_coordination": 5.806, "mean_bond_length_angstrom": 2.051, "formation_energy_ev_per_atom": -3.102, "static_dielectric_constant": 17.324, "refractive_index": 2.078, "tauc_gap_ev": 4.364, "bulk_modulus_gpa": 58.165, "shear_modulus_gpa": 33.889, "electronic_dielectric_constant": 4.137, "hse06_gap_between_levels_at_gamma_ev": 4.628, "failures": [], "structure_from_the_learned_potential": {"cubic_cell_side_angstrom": 11.368, "positions_angstrom": {"Ba": [[9.235, 4.457, 4.143], [1.007, 7.418, 5.653]], "O": [[2.3, 0.953, 5.18], [4.04, 3.742, 0.637], [6.703, 8.69, 5.84], [5.332, 6.139, 5.661], [10.518, 0.726, 5.242], [9.641, 1.688, 9.995], [8.254, 10.929, 0.018], [8.439, 7.066, 3.216], [10.285, 9.41, 7.445], [6.353, 0.708, 2.083], [4.204, 9.053, 9.093], [3.659, 8.336, 6.571], [4.029, 11.147, 6.787], [10.449, 5.733, 6.336], [0.925, 0.171, 3.11], [5.028, 6.44, 10.773], [5.524, 1.459, 4.578], [7.97, 10.671, 3.893], [8.256, 1.703, 3.411], [1.482, 8.337, 8.175], [8.868, 4.038, 10.804], [11.085, 8.391, 9.858], [6.119, 1.389, 10.818], [6.129, 3.855, 10.6], [2.151, 2.647, 2.22], [10.797, 10.713, 10.318], [7.743, 4.9, 7.177], [1.403, 10.174, 6.519], [1.861, 5.597, 8.517], [10.597, 5.764, 9.325], [8.33, 8.066, 10.844], [11.096, 0.513, 8.038], [11.143, 4.25, 1.506], [3.981, 3.79, 3.932], [6.457, 3.568, 1.828], [0.346, 3.303, 10.026], [4.527, 5.713, 2.066], [1.64, 10.336, 1.071], [3.995, 8.351, 1.31], [5.964, 7.957, 3.541], [8.697, 1.68, 0.93], [3.395, 1.193, 0.12], [5.666, 3.226, 6.833], [11.107, 6.09, 3.633], [8.261, 2.265, 5.918], [5.745, 9.399, 11.097], [7.187, 6.219, 1.054], [0.456, 1.35, 0.675], [2.045, 5.54, 2.298], [8.234, 10.958, 6.49], [3.303, 4.358, 6.429], [0.779, 5.952, 11.268], [1.103, 2.857, 7.503], [9.108, 8.544, 5.233], [7.868, 9.227, 1.969], [10.504, 8.206, 1.746], [9.689, 3.457, 7.831], [3.378, 7.373, 4.151], [1.465, 7.913, 2.202], [8.614, 7.331, 7.84], [2.435, 7.717, 10.601], [3.71, 2.966, 9.103], [3.528, 0.397, 2.921], [9.839, 6.117, 0.844], [6.65, 3.911, 4.361], [4.54, 9.886, 4.554], [10.151, 10.809, 1.814], [7.475, 2.257, 8.876], [1.989, 10.703, 9.028], [7.433, 9.695, 8.578], [0.375, 9.475, 4.178]], "Ta": [[10.68, 4.536, 11.104], [0.222, 10.014, 8.728], [3.122, 9.805, 7.74], [0.957, 7.048, 9.625], [5.122, 4.307, 5.384], [5.8, 5.038, 0.76], [7.423, 9.606, 10.411], [4.607, 2.427, 10.711], [7.672, 8.691, 3.944], [9.406, 5.627, 7.78], [2.505, 3.942, 7.99], [0.343, 9.702, 2.262], [10.888, 2.277, 8.591], [8.609, 7.492, 1.327], [0.777, 11.222, 5.054], [0.213, 6.362, 1.929], [4.1, 0.277, 4.805], [2.214, 0.817, 1.617], [10.216, 0.612, 0.199], [4.948, 8.011, 5.204], [8.493, 9.08, 6.982], [4.271, 8.117, 10.81]], "Ti": [[6.559, 2.291, 3.191], [3.173, 4.091, 2.335], [7.456, 3.099, 7.305], [7.952, 0.056, 2.042], [3.245, 7.132, 2.405], [7.789, 2.495, 10.651], [8.673, 0.663, 5.168]]}}, "structure_relaxed_by_dft": {"cubic_cell_side_angstrom": 11.382, "positions_angstrom": {"Ba": [[9.26, 4.46, 4.168], [1.036, 7.408, 5.662]], "O": [[2.302, 0.938, 5.177], [4.065, 3.729, 0.66], [6.718, 8.685, 5.856], [5.332, 6.142, 5.663], [10.521, 0.731, 5.237], [9.659, 1.696, 10.026], [8.288, 10.942, 0.026], [8.453, 7.077, 3.213], [10.281, 9.432, 7.464], [6.357, 0.703, 2.101], [4.219, 9.057, 9.095], [3.636, 8.341, 6.565], [4.032, 11.158, 6.795], [10.451, 5.764, 6.364], [0.935, 0.16, 3.106], [5.048, 6.445, 10.793], [5.535, 1.47, 4.603], [7.996, 10.682, 3.891], [8.255, 1.705, 3.417], [1.476, 8.346, 8.19], [8.869, 4.036, 10.842], [11.104, 8.404, 9.886], [6.147, 1.39, 10.845], [6.129, 3.863, 10.609], [2.15, 2.649, 2.218], [10.81, 10.73, 10.33], [7.74, 4.913, 7.182], [1.397, 10.195, 6.546], [1.838, 5.601, 8.513], [10.59, 5.777, 9.362], [8.32, 8.082, 10.852], [11.113, 0.515, 8.063], [11.167, 4.269, 1.51], [3.997, 3.781, 3.92], [6.492, 3.573, 1.828], [0.356, 3.317, 10.029], [4.536, 5.725, 2.063], [1.654, 10.343, 1.059], [3.991, 8.377, 1.309], [5.968, 7.97, 3.545], [8.706, 1.672, 0.944], [3.409, 1.198, 0.129], [5.68, 3.224, 6.847], [11.123, 6.108, 3.631], [8.284, 2.281, 5.92], [5.738, 9.433, 11.115], [7.209, 6.224, 1.059], [0.472, 1.347, 0.675], [2.056, 5.562, 2.295], [8.224, 10.978, 6.483], [3.31, 4.346, 6.428], [0.792, 5.958, 11.286], [1.083, 2.858, 7.498], [9.119, 8.56, 5.239], [7.875, 9.24, 1.965], [10.518, 8.215, 1.741], [9.695, 3.479, 7.854], [3.384, 7.385, 4.151], [1.469, 7.935, 2.205], [8.612, 7.348, 7.854], [2.455, 7.697, 10.599], [3.693, 2.977, 9.127], [3.539, 0.395, 2.924], [9.854, 6.129, 0.831], [6.662, 3.913, 4.374], [4.549, 9.893, 4.565], [10.173, 10.827, 1.828], [7.5, 2.281, 8.892], [1.995, 10.705, 9.052], [7.457, 9.725, 8.596], [0.405, 9.477, 4.194]], "Ta": [[10.687, 4.54, 11.119], [0.225, 10.025, 8.738], [3.124, 9.814, 7.745], [0.955, 7.045, 9.637], [5.122, 4.307, 5.396], [5.81, 5.055, 0.754], [7.419, 9.639, 10.431], [4.621, 2.432, 10.719], [7.687, 8.696, 3.941], [9.4, 5.639, 7.807], [2.492, 3.939, 7.994], [0.36, 9.708, 2.264], [10.901, 2.289, 8.603], [8.626, 7.51, 1.313], [0.766, 11.226, 5.057], [0.214, 6.379, 1.918], [4.105, 0.279, 4.798], [2.218, 0.811, 1.61], [10.236, 0.606, 0.208], [4.954, 8.024, 5.211], [8.487, 9.1, 6.991], [4.282, 8.127, 10.824]], "Ti": [[6.559, 2.308, 3.197], [3.166, 4.091, 2.335], [7.466, 3.106, 7.312], [7.959, 0.052, 2.05], [3.26, 7.146, 2.4], [7.805, 2.483, 10.675], [8.675, 0.674, 5.167]]}}, "run_times": ["melt and quench on the learned potential PET-MAD-S 1.6 (with VASP's single points, to correct its pressure), 6 runs (100 to 102 atoms): 8,078 to 9,484 s each on 4 vCPUs (AMD EPYC).", "r²SCAN+rVV10 relaxation in VASP, 6 runs (100 to 102 atoms): 565 to 3,217 s each on 16 vCPUs (AMD EPYC, Intel Xeon).", "r²SCAN response to a field in VASP, 4 runs (102 atoms): 1,446 to 3,010 s each on 16 vCPUs (AMD EPYC, Intel Xeon).", "r²SCAN+rVV10 force constants in VASP, 4 runs (102 atoms): 562 to 1,010 s each on 16 vCPUs (AMD EPYC, Intel Xeon).", "r²SCAN+rVV10 elastic constants in VASP, 6 runs (100 to 102 atoms): 980 to 1,639 s each on 16 vCPUs (AMD EPYC, Intel Xeon).", "HSE06 levels in VASP, 4 runs (102 atoms): 356 to 514 s each on 16 vCPUs (AMD EPYC).", "r²SCAN optical spectrum in VASP, 4 runs (102 atoms): 656 to 1,174 s each on 16 vCPUs (AMD EPYC, Intel Xeon).", "r²SCAN response to a field in VASP (again, by damped steps, as the Born charges had missed their sum rule) (102 atoms): 4,791 s on 16 vCPUs (AMD EPYC)."]}